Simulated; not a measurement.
{"formula": "TlHgScCl6", "space_group": "P-31c", "property": "electric field gradients and quadrupole couplings", "method": {"name": "r²SCAN+rVV10", "program": "dft", "known_error": "These runs use's own PAW data, which differ from the ground state's."}, "notes": ["The gradients are for atoms at rest. Vzz is the tensor's principal value of largest size. A coupling is the size of eQVzz/h, for the isotope's tabulated quadrupole moment Q (Stone, IAEA, INDC(NDS)-0833, 2021).", "Spin–orbit coupling is left out, which can move the gradients at and beside Tl and Hg. In our tests it moved some heavy elements' by next to nothing, and Bi's in Bi₂Se₃ by over half.", "We haven't compared a gradient at Tl and Hg with measurement, so the known error doesn't cover it.", "The remaining notes are on the crystal's structure and ground state.", "The gap of a halide in r²SCAN+rVV10 is typically 25 to 35% too narrow, by our tests."], "values": {"sites": {"Tl": {"Vzz_1e21_V_per_m2": -1.42, "asymmetry": 0.0}, "Hg": {"Vzz_1e21_V_per_m2": 1.91, "asymmetry": 0.0, "Vzz_axis": "along c", "isotope": "201Hg", "quadrupole_coupling_size_MHz": 17.9, "highest_NQR_line_MHz": 8.95}, "Sc": {"Vzz_1e21_V_per_m2": -0.39, "asymmetry": 0.0, "isotope": "45Sc", "quadrupole_coupling_size_MHz": 2.09, "highest_NQR_line_MHz": 0.447}, "Cl": {"Vzz_1e21_V_per_m2": -7.15, "asymmetry": 0.54, "isotope": "35Cl", "quadrupole_coupling_size_MHz": 14.1, "highest_NQR_line_MHz": 7.4}}}, "structure": {"cell": {"a": 6.762, "c": 13.251}, "sites": [["Tl", "2b", 0, 0, 0], ["Hg", "2c", "1/3", "2/3", 0.25], ["Sc", "2d", "2/3", "1/3", 0.25], ["Cl", "12i", 0.0197, 0.3868, 0.6386]], "relaxed_in": "r²SCAN+rVV10", "starting_structure": "a calculated one from the Alexandria database"}, "ground_state": {"method": "r²SCAN+rVV10", "program": "dft", "energy_above_hull_meV_per_atom": 42, "magnetic_order": "none"}, "run_times": {"this_property": ["r²SCAN+rVV10 single point with electric field gradients (18 atoms, 75 k-points): 34 s on 4 vCPUs (Intel Xeon)."]}}